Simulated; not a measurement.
{"formula": "GdFe4B", "space_group": "P6/mmm", "property": "surface energy and work function", "of": {"face": "(1 0 -1 0)", "terminations": ["Gd2Fe2, with FeB at 1.47 Å beneath it as cut", "FeB, with 4 Fe at 0.73 Å beneath it as cut"]}, "method": {"name": "r²SCAN on a slab", "program": "dft", "known_error": "In our r²SCAN tests on four faces of Fe and Ni, work functions were 0.25 to 1.0 eV too low, and Fe's mean surface energy matched measurement; other magnets' are untested."}, "notes": ["The slab was started in the crystal's magnetic order, and no other was tried at the face.", "The surface stress is rough: in our test on one face of a metal, it went from 0.8 to 1.9 N/m with the mesh and the thickness.", "The moments are sizes, for each element's outermost atoms, however deep those lie. Each is within a sphere whose radius is about 0.4 of its atom's shortest bond, so a change in that bond at the face changes the value by that alone.", "The cut breaks 30.5 Gd–Fe (2.94 to 3.25 Å), 19.4 Fe–Fe (2.50 to 2.94 Å), 8.3 Gd–B (2.94 Å) and 5.6 Fe–B (2.11 Å) bonds per nm², for the two new faces together.", "The slab's two sides differ, so its energy and stress are their means, and any pair of numbers is in the order of the terminations.", "The slab is bare and stoichiometric. A learned potential (PET-OMat, with Tb for Gd) chose its cut and starting positions, from which r²SCAN relaxed it, with its middle held. A reconstruction may have been missed, and no other thickness was tried.", "The remaining notes are on the crystal's structure and ground state.", "r²SCAN can give a metal moments that are too large, or that the real one lacks, and can choose the wrong order."], "structure": {"cell": {"a": 5.093, "c": 7.072}, "sites": [["Gd", "1a", 0, 0, 0], ["Gd", "1b", 0, 0, 0.5], ["Fe", "2c", "1/3", "2/3", 0], ["Fe", "6i", 0.5, 0, 0.2851], ["B", "2d", "1/3", "2/3", 0.5]], "relaxed_in": "r²SCAN", "starting_structure": "a calculated one from the Materials Project", "slab": {"atoms": 36, "thickness_A": 13.2, "surface_cell": {"a": 5.09, "b": 7.07, "gamma": 90.0}}}, "values": {"mean_surface_energy_J_per_m2": 2.09, "work_function_eV": [3.58, 4.42], "mean_tensile_surface_stress_averaged_over_directions_N_per_m": 1.5, "outer_atoms_move_out_from_slab_middle_A": [{"Gd": {"least": -0.02, "greatest": 0.1}, "Fe": -0.11}, {"Fe": 0.0, "B": -0.16}], "moment_within_spheres_of_topmost_atoms_μB": [{"Gd": 7.37, "Fe": 2.63}, {"Gd": 7.3, "Fe": 3.17}], "their_moment_within_spheres_in_the_crystal_μB": [{"Gd": 7.33, "Fe": 2.3}, {"Gd": 7.33, "Fe": 2.82}]}, "ground_state": {"method": "r²SCAN", "program": "dft", "energy_above_hull_meV_per_atom": 0, "magnetic_order": "ferrimagnetic"}, "run_times": {"this_property": ["The learned potential PET-OMat, first guess at the structure, which DFT may not use (12 atoms): 7 s on 4 vCPUs (AMD EPYC).", "The learned potential PET-OMat, screening and relaxations of candidate slabs, 3 runs (at most 96 atoms): from 58 s (1 face) to 2.7 min (12 faces) on 16 vCPUs (AMD EPYC), summing to 5.1 min.", "r²SCAN relaxation in a fixed cell, 4 runs (spin-polarised, cell with vacuum): from 88 s (24 atoms, 64 k-points, 6 steps) to 8.5 min (36 atoms, 64 k-points, 5 steps) on 16 vCPUs, summing to 17 min.", "r²SCAN single point, 8 runs (spin-polarised): from 30 s (12 atoms, 1,210 k-points) to 6.8 min (24 atoms, 792 k-points) on 16 vCPUs, summing to 22 min.", "Together these used 12 vCPU-hours.", "These runs were for 4 cuts of its faces together."]}}